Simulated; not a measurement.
{"formula": "Li2BaSb2", "space_group": "I4/mmm", "property": "Bader charges", "method": {"name": "r²SCAN+rVV10, with Bader's analysis of the density", "program": "our DFT code", "known_error": "In our tests on over 100 crystals, our DFT code's and VASP's mean charges of an element differed by 0.01 e in the median, and by about 0.3 e at most, in perchlorates, where our DFT code's match a calculation with all the electrons."}, "notes": ["A Bader charge is not an oxidation state: in a salt it's usually smaller, and in an alloy it also counts how the atoms share the space.", "Our own script averages the atoms' charges, and gives any maximum of the density on a bond between two like atoms of a non-metal or metalloid to those atoms.", "The values leave out spin–orbit coupling."], "caution": "The crystal's structure or ground state is in some doubt; see the notes after the results.", "structure": {"cell": {"a": 4.795, "c": 11.654}, "sites": [["Li", "4d", 0, 0.5, 0.25], ["Ba", "2a", 0, 0, 0], ["Sb", "4e", 0, 0, 0.3769]], "relaxed_in": "r²SCAN+rVV10", "starting_structure": "a calculated one from the Open Quantum Materials Database"}, "values": {"mean_charges_e": {"Li": 0.86, "Ba": 1.31, "Sb": -1.51}, "mean_basin_volumes_Å3": {"Li": 3.9, "Ba": 29.4, "Sb": 48.4}}, "ground_state": {"method": "r²SCAN+rVV10", "program": "our DFT code", "energy_above_hull_meV_per_atom": 0, "magnetic_order": "none"}, "notes_on_the_results": {"notes": ["The remaining notes are on the crystal's structure and ground state.", "In r²SCAN+rVV10, a gap as narrow as this crystal's is often half the real one, or less."]}, "run_times": {"this_property": ["Our DFT code, r²SCAN+rVV10 single point with Bader charges (5 atoms, 864 k-points): 23 s on 4 vCPUs (Intel Xeon)."]}}